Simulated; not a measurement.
{"reaction": "BiH2(NCO) → BiH2 + NCO", "what": "Loss of NCO from dihydrido(isocyanato)bismuth as a radical, in the gas", "ligands": {"NCO": "isocyanato"}, "about": "Each species is calculated as one uncharged molecule in vacuum, in its lowest form found, whatever its form in a real solid, liquid or vapour. Molecules are chosen to fill series, and some have never been made.", "series": ["Loss of NCO from MH2(NCO) as a radical, in the gas", "Loss of X from BiH2X as a radical, in the gas", "Loss of NCO from Bi(NCO)Z2 as a radical, in the gas"], "method": {"program": "The DFT code, in Gaussian basis sets, with all electrons and scalar relativity (X2C).", "structures": "Shapes, conformers and spins were searched with the learned potential OrbMol-v2. The lowest few of each spin were then relaxed in PBE0-D3(BJ), which also gave the harmonic vibrations. That used x2c-TZVPPall on C and H, and the energies' basis on other atoms.", "energies": "Single points on those structures, each with a search for lower electronic states, in x2c-TZVPPall (quadruple zeta from K on) with added diffuse functions, and with no counterpoise correction. Open shells are unrestricted, and so is a singlet where that lowers it. Each species has the spin that is lowest in ωB97M-V, which is the main method. ωB97M(2) is a double hybrid.", "CCSD(T)": "On restricted Hartree–Fock orbitals, in x2c-TZVPPall, plus MP2's change on going to x2c-QZVPPall with added diffuse functions. Hf to Hg instead have cc-pwCVTZ-PP and cc-pwCVQZ-PP, with core potentials. The valence is correlated, with any shells just under it, and the rest is frozen. It isn't extrapolated to a complete basis.", "thermal_terms": "An ideal gas at 1 bar, of rigid rotors with PBE0-D3(BJ)'s unscaled harmonic vibrations. The entropy of modes under about 100 cm⁻¹ is damped by Grimme's formula. Only one conformer counts, so entropies and free energies of floppy molecules are rough. All the methods share these terms, and the spin–orbit shift.", "charges_and_bond_orders": "Intrinsic charges and spin populations come from the DFT code's own form of intrinsic atomic orbitals, and bond orders are Wiberg–Mayer indices in similar orbitals.", "spin_orbit_coupling": "Its shift is that of self-consistent two-component PBE0, in a triple-zeta basis with spin–orbit core potentials on heavy atoms. A light degenerate radical has its first-order lowering instead, and a free F, Cl or Br atom has its hydride's shift plus that lowering (an atom's from the DFT code's built-in PBE atom)."}, "check_against_measurements": "This reaction counts as unchecked, as the check had too few cases like it. On 36 measured main-group bond enthalpies (nearly all to H, halogens or alkyls, and none of them to Ga or In), ωB97M-V is off by a mean of 10 kJ/mol (3.1%), and passes the marks that were set beforehand.", "check_of_the_search": "Of 139 random reactions that were searched again, with 2.5 times the effort and other random starts, 0 of 263 species and 2 of 32 saddles came out over 4 kJ/mol lower. The largest fall in a barrier was 41 kJ/mol (13%). The reaction enthalpies moved by a mean of 0.1 kJ/mol (0.04%). That leaves out 1 whose repeat hadn't ended.", "products_less_reactants": {"enthalpy_at_298_K_kJ_per_mol": {"ωB97M-V": 275.3, "PBE0-D3(BJ)": 278.8, "r²SCAN-D4": 269.9, "ωB97M(2)": 284.3, "CCSD(T)": 277.2}, "agreement": "The 5 values agree on its sign. They span 14 kJ/mol, or 5% of ωB97M-V's.", "its_parts_kJ_per_mol": {"ωB97M-V electronic energy": 295.6, "spin–orbit shift": -10.0, "PBE0-D3(BJ) zero-point energy": -13.8, "heating to 298 K": 3.5}, "PBE0-D3(BJ)_entropy_at_298_K_J_per_mol_K": 145, "ωB97M-V_Gibbs_energy_at_1_bar_kJ_per_mol": {"298 K": 232, "500 K": 201, "700 K": 171}, "D3(BJ)_dispersion's_part_of_PBE0's_value_kJ_per_mol": 6.0}, "the_broken_bond_in_PBE0-D3(BJ)": {"ligand": "NCO", "distances_Å": {"Bi–N": 2.141}, "bond_order": 0.71, "relaxed_force_constant_N_per_m": 210, "ligand's_intrinsic_charge_e": -0.5, "ligand's_Bader_charge_e": -0.62, "electronic_energy_to_part_the_unrelaxed_fragments_kJ_per_mol": 300, "their_relaxation_afterwards_kJ_per_mol": {"the rest": 0, "the ligand": -2}}, "ceilings_on_the_rate": {"method": "A rough ceiling, as no path was searched: the equilibrium constant, times the rate at which the two products would rejoin if every collision of hard spheres 5 Å across did so, and at most kT/h. A barrier to rejoining, a change of spin or the need to line up makes the real rate lower, perhaps by powers of ten. It's the forward rate alone, in the high-pressure limit, so a small molecule at a reactor's pressure can be far slower, and a surface far faster. The rates aren't checked against measurements, and an error of 10 kJ/mol changes one 8-fold at 300 °C. The methods share their entropies, whose error can be tenfold too, and isn't in the spread.", "200 °C": {"log10_of_the_rate_per_s": {"ωB97M-V": -12.9, "PBE0-D3(BJ)": -13.3, "r²SCAN-D4": -12.3, "ωB97M(2)": -13.9, "CCSD(T)": -13.1}, "spread_across_methods_in_powers_of_ten": 1.6, "in_ωB97M-V": {"set_by": "the products' parting", "ΔH_kJ_per_mol": 275, "log10_of_the_prefactor_of_exp(−ΔH/RT)_per_s": 17.5}}, "300 °C": {"log10_of_the_rate_per_s": {"ωB97M-V": -7.6, "PBE0-D3(BJ)": -7.9, "r²SCAN-D4": -7.1, "ωB97M(2)": -8.4, "CCSD(T)": -7.7}, "spread_across_methods_in_powers_of_ten": 1.3, "in_ωB97M-V": {"set_by": "the products' parting", "ΔH_kJ_per_mol": 274, "log10_of_the_prefactor_of_exp(−ΔH/RT)_per_s": 17.4}}, "400 °C": {"log10_of_the_rate_per_s": {"ωB97M-V": -3.8, "PBE0-D3(BJ)": -4.1, "r²SCAN-D4": -3.4, "ωB97M(2)": -4.5, "CCSD(T)": -4.0}, "spread_across_methods_in_powers_of_ten": 1.1, "in_ωB97M-V": {"set_by": "the products' parting", "ΔH_kJ_per_mol": 273, "log10_of_the_prefactor_of_exp(−ΔH/RT)_per_s": 17.4}}}, "species": [{"species": "BiH2(NCO)", "name": "dihydrido(isocyanato)bismuth", "formula": "CH2BiNO", "spin": "singlet", "starts_relaxed": {"by the learned potential": 24, "by DFT, until clearly higher": 5}, "in_PBE0-D3(BJ)": {"bonds_to_the_centre": [{"ligand": "H", "count": 2, "distances_Å": {"Bi–H": 1.788}, "bond_order": 0.97, "relaxed_force_constant_N_per_m": 193, "ligand's_intrinsic_charge_e": -0.1}, {"ligand": "NCO", "count": 1, "distances_Å": {"Bi–N": 2.141}, "bond_order": 0.71, "relaxed_force_constant_N_per_m": 210, "ligand's_intrinsic_charge_e": -0.5}], "angles_degrees": {"H–Bi–H": [90], "H–Bi–N": [92]}, "centre's_charge_e": {"intrinsic": 0.69, "Bader": 1.18}, "dipole_moment_D": 4.12, "highest_filled_level_eV": -7.81, "orbital_gap_eV": 6.07, "zero_point_energy_kJ_per_mol": 67.0, "entropy_at_298_K_J_per_mol_K": 329, "strongest_harmonic_infrared_bands_[cm⁻¹,km/mol]": [[407, 50], [606, 22], [776, 23], [1831, 465], [2318, 1592]], "atoms_Å": "Bi 0.000 0.000 0.000; H 0.474 -1.571 0.710; H 1.634 0.638 0.348; O -2.741 1.863 2.471; C -1.775 1.292 2.137; N -0.758 0.705 1.874"}}, {"species": "BiH2", "name": "bismuth dihydride", "formula": "H2Bi", "spin": "doublet", "⟨S²⟩_in_ωB97M-V": 0.753, "starts_relaxed": {"by the learned potential": 8, "by DFT, until clearly higher": 3}, "in_PBE0-D3(BJ)": {"bonds_to_the_centre": [{"ligand": "H", "count": 2, "distances_Å": {"Bi–H": 1.788}, "bond_order": 0.99, "relaxed_force_constant_N_per_m": 197, "ligand's_intrinsic_charge_e": -0.09}], "angles_degrees": {"H–Bi–H": [90]}, "centre's_charge_e": {"intrinsic": 0.19, "Bader": 0.57}, "centre's_intrinsic_spin_population": 1.06, "dipole_moment_D": 0.89, "highest_filled_level_eV": -6.08, "orbital_gap_eV": 3.09, "zero_point_energy_kJ_per_mol": 26.5, "entropy_at_298_K_J_per_mol_K": 243, "strongest_harmonic_infrared_bands_[cm⁻¹,km/mol]": [[773, 23], [1827, 461]], "atoms_Å": "Bi 0.000 0.000 0.000; H -1.733 -0.134 -0.418; H 0.311 -1.560 -0.816"}}, {"species": "NCO", "name": "the neutral radical of the isocyanato ligand", "formula": "CNO", "smiles": "[N]=C=O", "spin": "doublet", "⟨S²⟩_in_ωB97M-V": 0.764}], "run_times": ["search over shapes, conformers and spins, with the learned potential OrbMol-v2, 3 runs (3 to 6 atoms): 10 to 28 s each on 4 vCPUs (AMD EPYC).", "PBE0-D3(BJ) relaxations and vibrations, in the DFT code, 3 runs (3 to 6 atoms): 67 to 485 s each on 4 vCPUs (AMD EPYC, Intel Xeon).", "single points in four functionals, with PBE0's charges and bond orders, in the DFT code, 3 runs (3 to 6 atoms): 20 to 73 s each on 4 vCPUs (AMD EPYC).", "PBE0 single points without and with spin–orbit coupling, in the DFT code, 3 runs (3 to 6 atoms): 5 to 14 s each on 4 vCPUs (AMD EPYC).", "CCSD(T) in a triple-zeta basis, and MP2 in a quadruple-zeta one, in the DFT code (6 atoms): 24 s on 8 vCPUs (AMD EPYC).", "CCSD(T) in a triple-zeta basis, and MP2 in a quadruple-zeta one, in the DFT code, 2 runs (3 atoms): 8 to 20 s each on 4 vCPUs (AMD EPYC).", "PBE0-D3(BJ) single points of the two unrelaxed fragments, in the DFT code (3 atoms): 8 s on 4 vCPUs (AMD EPYC)."]}